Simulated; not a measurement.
{"formula": "CeSn3", "space_group": "Pm-3m", "property": "surface energy and work function", "of": {"face": "(1 1 0)", "termination": "half a plane of Sn, with CeSn at 1.68 Å beneath it as cut"}, "method": {"name": "r²SCAN on a slab", "program": "dft", "known_error": "In our r²SCAN tests on four faces of Fe and Ni, work functions were 0.25 to 1.0 eV too low, and Fe's mean surface energy matched measurement; other magnets' are untested."}, "notes": ["The slab was started in the crystal's magnetic order, and no other was tried at the face.", "Its f electrons can settle in other orbitals than the crystal's, which isn't checked directly. In our tests that moved a metal's surface energy by about 0.1 J/m², and made an oxide's far too high.", "The surface stress is rough: in our test on one face of a metal, it went from 0.8 to 1.9 N/m with the mesh and the thickness.", "The moments are sizes, for each element's outermost atoms, however deep those lie. Each is within a sphere whose radius is about 0.4 of its atom's shortest bond, so a change in that bond at the face changes the value by that alone.", "The cut leaves half of one plane on each side, and a face that ends in a whole plane can have very different values.", "The cut breaks 19.0 Ce–Sn (3.34 to 3.36 Å) and 19.0 Sn–Sn (3.34 to 3.36 Å) bonds per nm², for the two new faces together.", "The slab is bare and stoichiometric. A learned potential (PET-OMat) chose its cut and starting positions, from which r²SCAN relaxed it. A reconstruction may have been missed, and no other thickness was tried.", "The values leave out spin–orbit coupling.", "The remaining notes are on the crystal's structure and ground state.", "r²SCAN leaves the 4f electron of trivalent Ce at the Fermi level, which can make an insulator a metal. A partly filled 4f shell has several states in r²SCAN, and a calculation can end in one that is up to 0.1 eV per atom above the lowest.", "r²SCAN can give a metal moments that are too large, or that the real one lacks, and can choose the wrong order."], "caution": "Some of these results are doubtful; see the notes after them.", "structure": {"cell": {"a": 4.737}, "sites": [["Ce", "1a", 0, 0, 0], ["Sn", "3c", 0, 0.5, 0.5]], "relaxed_in": "r²SCAN", "starting_structure": "a measured one from the Crystallography Open Database", "slab": {"atoms": 32, "thickness_A": 13.5, "surface_cell": {"a": 6.73, "b": 9.4, "gamma": 90.0}}}, "values": {"surface_energy_J_per_m2": 0.71, "work_function_eV": 3.92, "tensile_surface_stress_averaged_over_directions_N_per_m": 0.3, "outer_atoms_move_out_from_slab_middle_A": {"Sn": -0.2}, "moment_within_spheres_of_topmost_atoms_μB": {"Ce": 1.02}, "their_moment_within_spheres_in_the_crystal_μB": {"Ce": 0.94}}, "ground_state": {"method": "r²SCAN", "program": "dft", "energy_above_hull_meV_per_atom": 0, "magnetic_order": "ferromagnetic", "kind_of_order_is_decided_in_this_method": false}, "notes_on_the_results": {"notes": ["Those differ slightly, which adds to the error of any difference between the runs, and can by itself fail a check.", "Another cut of this face gives 0.72 J/m², as the mean of its two sides.", "Another cut of this face gives 0.74 J/m².", "The remaining notes are on the crystal's structure and ground state.", "The magnetic order is undecided, since the lowest states are too close to rank with confidence.", "A distortion to a lower symmetry strains the crystal by up to 0.8%, which is averaged out in the structure that is given.", "Spin–orbit coupling takes the ground state's density of states at the Fermi level from 0.76 to 0.31 per eV per atom. So large a change may come from a sharp peak, and is then unreliable."]}, "run_times": {"this_property": ["The learned potential PET-OMat, first guess at the structure, which DFT may not use (8 atoms): 10 s on 4 vCPUs (AMD EPYC).", "The learned potential PET-OMat, screening and relaxations of candidate slabs, 3 runs (at most 96 atoms): from 25 s (1 face) to 66 s (9 faces) on 16 vCPUs, summing to 2.1 min.", "r²SCAN relaxation in a fixed cell, 5 runs (spin-polarised, cell with vacuum): from 8.7 min (16 atoms, 48 k-points, 4 steps) to 33 min (32 atoms, 24 k-points, 4 steps) on 16 vCPUs (AMD EPYC), summing to 98 min.", "r²SCAN single point, 5 runs (spin-polarised): from 8.7 min (16 atoms, 540 k-points) to 31 min (32 atoms, 54 k-points, cell with vacuum) on 16 vCPUs, summing to 76 min.", "r²SCAN single point (8 atoms, 1,080 k-points, spin-polarised): 31 min on 4 vCPUs (Intel Xeon Platinum 8175M).", "r²SCAN single point (32 atoms, 54 k-points, spin-polarised, cell with vacuum): 61 s on one H100 GPU.", "r²SCAN relaxation in a fixed cell (24 atoms, 36 k-points, spin-polarised, cell with vacuum, 5 steps): 7.2 min on 4 vCPUs (Intel Xeon Platinum 8259CL).", "r²SCAN single point, 2 runs (spin-polarised): 2.3 min (8 atoms, 1,134 k-points) and 6.6 min (24 atoms, 81 k-points, cell with vacuum) on 4 vCPUs (Intel Xeon).", "r²SCAN single point (8 atoms, 1,080 k-points, spin-polarised): 43 s on 16 vCPUs (AMD EPYC).", "Together these used 50 vCPU-hours and 61 s of an H100.", "These runs were for 6 cuts of its faces together."]}}